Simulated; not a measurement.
{"formula": "RaSr4Cl10", "space_group": "R-3m", "property": "band gap", "method": {"name": "HSE06, without phonons or spin–orbit coupling, but for the values that name the coupling", "program": "dft"}, "notes": ["The change that spin–orbit coupling makes to the gap is from HSE06 made self-consistent with it.", "Coordinates of k are in the reciprocal axes of the conventional cell.", "The remaining notes are on the crystal's structure and ground state.", "Nearly all the compounds of Ra from which the hull is built are copies of like elements' compounds, so a missing competing phase is likelier than usual."], "values": {"band_gap_eV": 6.49, "gap_type": "indirect", "valence_top_at": "zone-boundary point k = (0, 0.5, 1)", "conduction_bottom_at": "Γ", "least_direct_gap_eV": 6.79, "least_direct_gap_at": "zone-boundary point k = (0, 0.5, 1)", "band_gap_with_spin_orbit_eV": 6.49, "least_direct_gap_with_spin_orbit_eV": 6.76}, "structure": {"cell": {"a": 5, "c": 60.965}, "sites": [["Ra", "3a", 0, 0, 0], ["Sr", "6c", 0, 0, 0.1989], ["Sr", "6c", 0, 0, 0.4033], ["Cl", "6c", 0, 0, 0.054], ["Cl", "6c", 0, 0, 0.1501], ["Cl", "6c", 0, 0, 0.2477], ["Cl", "6c", 0, 0, 0.3539], ["Cl", "6c", 0, 0, 0.4521]], "relaxed_in": "r²SCAN+rVV10", "starting_structure": "a guess, made by putting other elements into another crystal's structure, with its cell estimated from like compounds, by learned potentials and a fit to DFT's volumes"}, "ground_state": {"method": "r²SCAN+rVV10", "program": "dft", "energy_above_hull_meV_per_atom": 21, "band_gap_eV": 5.68, "band_gap_with_spin_orbit_eV": 5.68, "magnetic_order": "none"}, "notes_on_the_results": {"on_the_method": {"known_error": "In our tests on 19 halides to which it gave over 6 eV, HSE06 was 2 eV narrower than the measured gap on average."}}, "run_times": {"this_property": ["HSE06 single point with band energies (15 atoms, 16 k-points, bands at 2 k-points): 21 s on 32 vCPUs (Intel Xeon).", "HSE06 single point (15 atoms, 16 k-points): 17 s on 16 vCPUs (Intel Xeon).", "HSE06+SOC single point (15 atoms, 16 k-points): 3.4 min on 32 vCPUs (Intel Xeon).", "Together these used 2.1 vCPU-hours."]}}